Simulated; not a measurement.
{"formula": "Ca4PdN2", "space_group": "Cmcm", "property": "point defect", "of": {"defect": "interstitial H"}, "method": {"name": "HSE06 supercell at one k-point, with the atoms held where r²SCAN left them after a search in PBEsol, and corrected for its size", "program": "VASP 6.6.1, with our DFT code for the band gap and the permittivities, our DFT code for the step to the valence-band top, and pydefect 0.10.1 for the correction", "known_error": "Hydrogen's levels were 0.09 eV from measured ones on average in eight semiconductors. Any check of this hybrid's levels against measurement, here or in the notes, used r²SCAN's step from the supercell's highest filled level to the valence-band top. None was repeated with the hybrid's own step, which is used here. That step is calculated in our DFT code, and is taken to be the same in VASP."}, "notes": ["Charges from +1 to −1 were calculated, in a supercell of 70 atoms whose images lie 11.0 Å apart. There, at one mean-value k-point, away from Γ, VASP relaxed twelve defect structures with PBEsol, and then, with r²SCAN, the best at each charge that the defect held. A relaxation stops, often at its first step in the second functional, once it is predicted to gain under 4 meV more in the first or 8 meV in the second, and that gain is counted. One that runs out of steps may have up to 50 meV left. The size correction (after Kumagai and Oba) uses a static permittivity of 20 to 34 by axis.", "Only its likeliest places were calculated, so a lower one may have been missed. Only the nearest neighbours are listed, so longer bonds may be left out."], "caution": "Some of these results are doubtful; see the notes after them.", "structure": {"cell": {"a": 3.675, "b": 12.082, "c": 12.311}, "sites": [["Ca", "4a", 0, 0, 0], ["Ca", "4c", 0, 0.4398, 0.25], ["Ca", "8f", 0, 0.2617, 0.5999], ["Pd", "4c", 0, 0.1223, 0.25], ["N", "8f", 0, 0.3637, 0.0697]], "relaxed_in": "r²SCAN", "starting_structure": "a calculated one from the Alexandria database"}, "values": {"host_band_gap_eV": 0.76, "stable_charges": [1, 0], "further_charges_may_be_stable": true, "transition_levels": [{"charges": "+1/0", "above_valence_band_eV": null, "below_conduction_band_eV": null}]}, "ground_state": {"method": "r²SCAN", "program": "our DFT code", "energy_above_hull_meV_per_atom": 66, "magnetic_order": "none"}, "notes_on_the_results": {"notes": ["VASP then ran HSE06 on three of the defect's structures and on the perfect cell, with the atoms held. Those are the states that were stable in r²SCAN or might become so, and the hybrid hasn't tested any other charge. The valence-band top is the perfect cell's highest level, moved by HSE06's own step from its k-point to the true top, and the gap of 0.8 eV is HSE06's by our DFT code. The step from the perfect cell's highest filled level to the valence-band top is 0.12 eV, by two HSE06 runs in our DFT code on r²SCAN's structures: the perfect supercell at its one k-point, and the crystal's own cell on a k-mesh. Having only one k-point shifts that level, usually downwards through the exact exchange, and counting the step from it cancels that error.", "As the Fermi level rises through the gap, the defect's charge goes from +1 to 0. (+1/0) isn't settled: at a charge of 0, the search for a trapped electron found only one that is spread over many atoms, whose depth this method can't give. It isn't known whether the defect can turn negative.", "Counting from the valence-band top, the study from r²SCAN's energies, in the same gap, has (+1/0) not settled.", "At a charge of +1, it has 1 N at 1.03 Å.", "In HSE06 some of the charge is in a band at a charge of 0, so that state is left out.", "These further numbers aren't settled. A state at a charge of 0 isn't counted, since some of the charge is in a band. If it is counted, then by HSE06's own states, at +1, 0 and −1, (+1/0) lies 0.14 eV below the conduction-band bottom. The energy of so spread an electron depends on the cell. At its one k-point, the perfect crystal's lowest empty level lies 0.19 eV above the conduction-band bottom, and the electron gains up to 0.10 eV by exchange with itself.", "The remaining notes are on the crystal's structure and ground state.", "At its size, the gap in r²SCAN is typically 20 to 40% too narrow, by our tests, and can be under half the real one."]}, "run_times": {"this_property": ["Our DFT code, r²SCAN single point (14 atoms, 40 k-points): 12 s on 4 vCPUs (Intel Xeon).", "Our DFT code, HSE06 single point with band energies (14 atoms, 96 k-points, bands at 3 k-points): 3.8 min on 16 vCPUs (AMD EPYC).", "Our DFT code, HSE06 single point (14 atoms, 96 k-points): 2.5 min on 16 vCPUs (Intel Xeon).", "Our DFT code, r²SCAN single point with band energies (14 atoms, 96 k-points, bands at 4 k-points): 19 s on 4 vCPUs (Intel Xeon).", "Our DFT code, r²SCAN DFPT Γ-point phonons, permittivity and Born charges with their ground state (14 atoms, 80 k-points, 270-point k-mesh for the density and further k-points of its own for the field's response): 3.0 min on 16 vCPUs (Intel Xeon).", "pydefect, finite-size charge corrections, 14 runs: 2 to 3 s each on 4 vCPUs, summing to 32 s.", "Our DFT code, HSE06 single point of the perfect supercell for the step to the valence-band top (70 atoms, 1 k-point): 69 s on 16 vCPUs (Intel Xeon).", "Our DFT code, HSE06 single point with band edges for the step to the valence-band top (14 atoms, 56 k-points): 88 s on 16 vCPUs (Intel Xeon).", "Its runs, timed or not, include those on the perfect crystal, and the semilocal search for the defect's structures."]}}